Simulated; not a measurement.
{"formula": "MgGa2O4", "space_group": "Imma", "property": "effective masses", "method": {"name": "r²SCAN without spin–orbit coupling or phonons, as the bare bands' conductivity masses, averaged over each edge's carriers at 300 K", "program": "The DFT code and BoltzTraP2 26.3.1", "known_error": "In our tests against HSE06 with spin–orbit coupling, r²SCAN's mean masses were 8% off for the electrons of 12 semiconductors and 13% off for the holes of nine, which were mostly too light."}, "notes": ["A carrier's mass is the harmonic mean over directions.", "The distance to the next band is the least at one k-point, among the states within 0.1 eV of the edge.", "The remaining notes are on the crystal's structure and ground state.", "The gap in r²SCAN is typically 20 to 30% too narrow, by our tests."], "caution": "The crystal's structure or ground state is in some doubt; see the notes after the results.", "values": {"electron_mass_mₑ": 0.29, "electron_masses_by_direction_mₑ": {"along a": 0.27, "along c": 0.29, "along b": 0.31}, "electron_density_of_states_mass_mₑ": 0.29, "effective_density_of_conduction_states_at_300_K_per_cm3": 3.8e+18, "conduction_bottom_at": "Γ", "distance_to_the_next_conduction_band_eV": 2.6, "hole_mass_mₑ": 1.8, "hole_masses_by_direction_mₑ": {"along a": 0.76, "along c": 3.9, "along b": 16}, "hole_density_of_states_mass_mₑ": 4.8, "effective_density_of_valence_states_at_300_K_per_cm3": 2.6e+20, "valence_top_at": "Γ", "distance_to_the_next_valence_band_eV": 0.07}, "structure": {"cell": {"a": 5.814, "b": 5.898, "c": 8.241}, "sites": [["Mg", "4c", 0.25, 0.25, 0.25], ["Ga", "4a", 0, 0, 0], ["Ga", "4e", 0, 0.25, 0.6347], ["O", "8h", 0, 0.009, 0.2375], ["O", "8i", 0.2359, 0.25, 0.0003]], "relaxed_in": "r²SCAN", "starting_structure": "a calculated one from the Materials Project"}, "ground_state": {"method": "r²SCAN", "program": "dft", "energy_above_hull_meV_per_atom": 6, "magnetic_order": "none"}, "notes_on_the_results": {"notes": ["The remaining notes are on the crystal's structure and ground state.", "The crystal lies 6 meV per atom above another structure of this formula, one from OQMD in space group P4_122."]}, "run_times": {"this_property": ["r²SCAN single point with band energies, 3 runs (14 atoms, 4×4×4 k-mesh): from 8 s (bands at 64 k-points) to 17 s (bands at 100 k-points) on 4 vCPUs (AMD EPYC), summing to 33 s.", "r²SCAN single point with band energies, 4 runs (14 atoms, 4×4×4 k-mesh): from 5 s (bands at 266 k-points) to 11 s (bands at 320 k-points) on 16 vCPUs (AMD EPYC), summing to 33 s.", "BoltzTraP2, band interpolation and Boltzmann transport (14 atoms, 9 bands, 688 irreducible k-points): 30 s on 4 vCPUs (Intel Xeon).", "Together these used 13 vCPU-minutes."]}}